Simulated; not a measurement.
{"defect": "a vacancy of O", "passivant": "Cl", "place": "1.2 Å into the amorphous Al₂O₃ from interface 1, bixbyite In₂O₃(001) under amorphous Al₂O₃", "stack": "amorphous Al₂O₃ on bixbyite In₂O₃(001)", "series": ["the passivants of one O vacancy (at O193, a vacancy of O) in a stack of amorphous Al₂O₃ on bixbyite In₂O₃(001), by the passivant", "Cl at the O vacancy of amorphous Al₂O₃ in a stack of amorphous Al₂O₃ on bixbyite In₂O₃(001), by its depth at interface 1, bixbyite In₂O₃(001) under amorphous Al₂O₃"], "model": "The clean cell has 230 atoms and is 10.2 × 10.2 Å in the plane. It repeats 15 Å of bixbyite In₂O₃ and 12 Å of amorphous Al₂O₃, with no vacuum. The periodic stack has 15 Å of bixbyite In₂O₃(001), at its own lattice, and 12 Å of amorphous Al₂O₃, with two abrupt interfaces and no hydrogen. The glass was melted and quenched between the crystal's faces, with springs to keep the crystal whole, on the learned potential NEP89, and then annealed on the learned potential PET-MAD, while a restraint kept the layers from polarising along the normal. This one was chosen from 8 that r²SCAN relaxed, by their energies, gaps, built-in fields and odd coordinations. r²SCAN aged it by keeping whichever of 140 local disturbances lowered it, and relaxed its atoms and its period. It is one model of many possible local structures. The disorder of so small a cell leaves a built-in field of about 0.5 V/nm in the film, in HSE06, which shifts its levels with depth.", "method": "Plane-wave PAW DFT in our DFT code, with waves that fade out about a cutoff of 510 eV and end at 561, the one k-point (¼, ¼, ¼) and 0.01 eV of Gaussian smearing. The meta-GGA r²SCAN and the screened hybrid HSE06 each relaxed all the atoms, at a fixed lattice. The learned potential PET-MAD, which knows no charge, relaxed 48 starts of the bare defect and 44 with the passivant, and proposed their forms. Rough neutral single points, and then the relaxed states' orbitals, suggested which charges could be stable with the Fermi level between about -0.2 and 4.2 eV on HSE06's scale below. No charge past ±4 was tried, nor past ±2 in a cell that differs from the clean one only by an O atom or an added H. r²SCAN relaxed the likeliest forms, and any that were built by rule, with the charge +2, +1 or 0 when bare and +1 or 0 with the passivant. In each charge that the bare defect or the passivated one held, it also relaxed any new form among the lowest two that another learned potential found from those forms and 32 or more distortions. For the bare and the passivated defect that search had two rounds, whose starts and forms are counted together, repeats included. The second had more and other distortions, and handed up to twice as many forms to r²SCAN. HSE06 relaxed the lowest of them, and further starts. Each charge's lowest state was then solved again with a free spin and a search for lower electronic states. A charge counts only if it stays at the defect, and its periodic images are removed by this study's own solution of Komsa and Pasquarello's model for layered dielectrics. The single points are only of the charges that HSE06 holds. So small a cell can't show a shallow level. A layer's band edges are calculated apart, in the same functional on a k-mesh, and lined up by the potential at its inner atoms. They are the bulk material's, and lack a thin layer's confinement, though a monolayer's are those of the lone sheet. A crystal's have r²SCAN's shift from spin–orbit coupling, which nothing else has, and a glass's lie in the tails of its bands. No energy has vibrations or temperature.", "known_errors": "Against 10 measured activation energies of H₂'s reaction with dangling bonds and of the H's loss, with zero-point terms, HSE06 was 0.35 eV off on average (16% of their size). That missed our marks, but beat predicting no change between like cases. The others' mean misses were: HISS 0.36 eV (17%), r²SCAN 0.39 eV (18%). At the Si and Ge of a channel, its barriers counted from H₂ in the gas were on average 0.33 eV too low (21%), and its energies to free an H atom 0.48 eV too high (18%). Some of the measured barriers count from H₂ dissolved in the oxide, which could move that first error by 0.1 eV (6%) either way. Those are all in Si, SiGe, SiC or SiO₂, and no other material's, passivant's or step's energy was checked. r²SCAN's anharmonic X–H stretches were on average 2.6% from 12 measured ones, some of them on free surfaces. That failed our check, as it did no better between like cases than predicting no change. Against 10 measured levels of dangling bonds at Si and SiC under SiO₂, HSE06 was 0.58 eV off on average (28% of the gap). That failed our check, as it did no better between like cases than predicting no change. On Si its +1/0 levels were on average 0.31 eV too low (28%), and its 0/−1 levels 0.13 eV too high (12%). On SiC those of a C adatom over a second-layer C, which may not be the measured centre, were 2.01 eV too high (62%). Against 46 measured levels of main-group defects in bulk crystals, placed in the middle of such stacks' channels, HSE06 gave a value for 43, and was 0.13 eV off on average (7% of the gap). That missed our marks, but beat predicting no change between like cases. Against 24 measured levels of transition metals placed likewise, HSE06 was 0.18 eV off on average (13% of the gap). That passed our check. Against 9 measured levels in insulators, which are less surely assigned, HSE06 gave a value for 7, and was 0.54 eV off on average (8% of the insulator's calculated gap), mostly too low. That missed our marks, but beat predicting no change between like cases. Against 36 measured valence offsets at insulators, HSE06 was 0.73 eV off on average (36% of their size), mostly too low. That missed our marks, but beat predicting no change between like cases. HSE06's isotropic hyperfine couplings were a median of 22% from 9 measured ones. That missed our marks, but beat predicting no change between like cases. A 4×4 k-mesh moved r²SCAN's formation energies of seven defects by up to 0.03 eV (about 1%) in a stack on Si that is 12 Å wide, and a Si vacancy's by 0.18 eV (about 5%) in one of 11 Å. The search for forms had one round unless the method says two, and it can miss a lower one, above all in a glass. After one round, a harder search put some charge over 0.1 eV lower in r²SCAN in 18 of 70 random defects, by 0.55 eV on average (19% of those formation energies) and up to 1.3. After two, a third round did so in 8 of 50 others, by 0.47 eV on average (23% of those formation energies) and up to 1.0. A state with fewer than two unpaired electrons had our DFT code's light search for lower electronic states, and its standard one lowered none of 180 such states. In 139 defects, VASP's r²SCAN levels on the same structures differed by 0.02 eV on average (0.8% of the first layer's HSE06 gap). In 73 cases drawn at random, a wider search from another seed found a passivated form over 0.1 eV lower in r²SCAN for 21, by up to 3.44 eV (74% of its binding energy). In 69 cases, VASP's r²SCAN binding energy on the same structures differed by 0.03 eV on average (0.5%).", "notes": ["Bare: No vacancy was annealed. An ionic glass can close up around an ionised one, so charge +2 may reach lower forms, which would raise its levels. In two bulk cells of amorphous IGZO, anneals gained 0.5 to 0.9 eV, though much of that may have been the glass's own ageing.", "Bare: None of the other charges that were tried gave HSE06 a deep level in that range. This cell can't show a shallow level.", "Bare: The defect may have further levels in its own layer's wider gap, since a charge whose orbital lies in the bands of bixbyite In₂O₃ can't be kept on it here.", "With the passivant: Other charges were tried only in r²SCAN, which gave none that HSE06 took up. This cell can't show a shallow level.", "With the passivant: The defect may have further levels in its own layer's wider gap, since a charge whose orbital lies in the bands of bixbyite In₂O₃ can't be kept on it here."], "conventions": "Edges, levels and orbitals count from each functional's own valence edge of bixbyite In₂O₃, where that layer comes nearest to the bare defect. A built-in field makes that edge vary with depth, which moves any energy that changes the charge. A binding energy is what it takes to remove the passivant, and a reaction energy is negative where passivation gives energy off. An energy at an edge or at mid-gap has the Fermi level there in bixbyite In₂O₃, and each defect in its lowest held charge. Atoms keep their numbers in the clean stack, added ones follow those, and z runs across the layers. Each near atom is at its periodic image nearest the defect, so a bond may cross the cell's edge. An IAO charge is an atom's charge in our DFT code's intrinsic atomic orbitals.", "band_edges_eV": {"HSE06": {"bixbyite In₂O₃": {"valence": 0.0, "conduction": 2.6}, "amorphous Al₂O₃": {"valence": -0.12, "conduction": 5.31}}, "HISS": {"bixbyite In₂O₃": {"valence": 0.0, "conduction": 3.55}, "amorphous Al₂O₃": {"valence": -0.2, "conduction": 6.3}}, "TASK": {"bixbyite In₂O₃": {"valence": 0.0, "conduction": 2.67}, "amorphous Al₂O₃": {"valence": -0.07, "conduction": 6.04}}, "r²SCAN": {"bixbyite In₂O₃": {"valence": 0.0, "conduction": 1.67}, "amorphous Al₂O₃": {"valence": 0.0, "conduction": 4.37}}, "G₀W₀ from HSE06, in the bulk crystal, on HSE06's scale, with no like correction to the defect's levels": {"known_error": "G₀W₀'s edges aren't shown to be better than the hybrids'. It has no vertex terms or vibrations, its gap of Si is 1.41 eV, or 26% over the 1.12 measured at room temperature, and a start from r²SCAN made seven crystals' gaps 6 to 15% narrower.", "bixbyite In₂O₃": {"valence": -0.86, "conduction": 2.54}}}, "binding_energy_eV": {"against a free Cl atom": {"at the valence edge": {"r²SCAN": 1.69}, "at mid-gap": {"HSE06": 1.77, "HISS": 1.63, "r²SCAN": 2.53}, "at the conduction edge": {"HSE06": 3.07, "HISS": 3.4, "r²SCAN": 3.36}}}, "reaction_energy_at_mid-gap_eV": {"exchanging atoms with Cl₂ molecules": {"r²SCAN": -1.23}}, "effect on the gap of bixbyite In₂O₃": {"bare, it has the charge +2 across the gap, as a fixed charge or an ionised donor; with the passivant, it has the charge +1 across the gap, as a fixed charge or an ionised donor": ["HSE06", "HISS", "r²SCAN"]}, "lowest_held_charges_as_the_Fermi_level_rises_through_that_gap": {"bare": {"HSE06": ["+2"], "HISS": ["+2"], "TASK": ["+2"], "r²SCAN": ["+2"]}, "passivated": {"HSE06": ["+1"], "HISS": ["+1"], "r²SCAN": ["+1"]}}, "charge_transition_levels_eV": {"bare": "No deep level was found.", "passivated": "No deep level was found."}, "agreement_of_the_functionals": {"spread_of_the_binding_energy_at_mid-gap": "0.90 eV, or 51% of HSE06's binding energy", "all_give_the_reaction_with_the_elements_one_sign": true, "all_give_one_effect_on_the_gap": true}, "bare_at_mid-gap_in_HSE06": [{"charge": "+2", "net_spin_moment_mu_B": 0, "atoms": [{"atom": "Al147", "bonds_angstrom": {"O119": 1.746, "O120": 1.763, "O114": 1.771, "O178": 1.807}, "bond_angles_degrees": [86.5, 89.1, 97.2, 116.0, 133.5, 141.2], "iao_charge": 1.37, "iao_charge_in_the_clean_stack": 1.31}, {"atom": "Al151", "bonds_angstrom": {"O115": 1.726, "O190": 1.728, "O172": 1.743, "O227": 1.792}, "bond_angles_degrees": [99.4, 102.4, 107.3, 111.3, 112.3, 122.3], "iao_charge": 1.32, "iao_charge_in_the_clean_stack": 1.31}, {"atom": "In48", "bonds_angstrom": {"O172": 2.057, "O100": 2.061, "O97": 2.105, "O114": 2.109, "O206": 2.377}, "iao_charge": 1.28, "iao_charge_in_the_clean_stack": 1.26}, {"atom": "In43", "bonds_angstrom": {"O103": 2.086, "O113": 2.127, "O219": 2.133, "O98": 2.134, "O85": 2.217}, "iao_charge": 1.27, "iao_charge_in_the_clean_stack": 1.26}, {"atom": "O114", "bonds_angstrom": {"Al147": 1.771, "Al143": 1.902, "In48": 2.109}, "bond_angles_degrees": [94.8, 104.4, 158.4], "iao_charge": -0.87, "iao_charge_in_the_clean_stack": -0.83}, {"atom": "O113", "bonds_angstrom": {"Al130": 1.751, "In43": 2.127, "In41": 2.155}, "bond_angles_degrees": [103.2, 104.9, 116.5], "iao_charge": -0.85, "iao_charge_in_the_clean_stack": -0.85}, {"atom": "Al143", "bonds_angstrom": {"O203": 1.805, "O206": 1.826, "O120": 1.831, "O114": 1.902, "O199": 1.908}, "iao_charge": 1.34, "iao_charge_in_the_clean_stack": 1.31}], "distances_across_the_defect_angstrom": {"Al151–In48": 3.27, "Al147–In48": 3.81, "Al147–Al151": 4.77}, "new_bonds_angstrom": {"Al143–O199": 1.91, "Al151–O227": 1.79}, "broken_bonds_angstrom": {"In43–O114": 3.52, "O113–Al143": 3.45}, "largest_move_of_a_host_atom_angstrom": {"within 5 Å": 1.15, "beyond": 0.46}, "included_correction_for_periodic_images_eV": 0.26}], "passivated_in_HSE06": [{"charge": "+1", "net_spin_moment_mu_B": 0, "atoms": [{"atom": "Cl231", "bonds_angstrom": {"Al147": 2.211}, "iao_charge": -0.17}, {"atom": "In47", "bonds_angstrom": {"O98": 2.075, "O205": 2.092, "O99": 2.119, "O118": 2.214, "O216": 2.234}, "iao_charge": 1.26, "iao_charge_in_the_clean_stack": 1.26}, {"atom": "O219", "bonds_angstrom": {"Al160": 1.819, "Al130": 2.061, "In43": 2.191}, "bond_angles_degrees": [93.9, 122.6, 132.8], "iao_charge": -0.85, "iao_charge_in_the_clean_stack": -0.87}], "new_bonds_angstrom": {"In41–O190": 2.4, "Al130–O219": 2.06, "Al147–Cl231": 2.21, "Al151–O227": 1.82}, "broken_bonds_angstrom": {"In47–O219": 2.52}, "largest_move_of_a_host_atom_angstrom": {"within 5 Å": 1.04, "beyond": 0.61}, "included_correction_for_periodic_images_eV": 0.05, "near_atoms_angstrom": {"Cl231": [0.0, 0.0, 0.0], "Al147": [-2.03, 0.82, 0.29], "Al151": [1.94, -1.71, -0.74], "Al138": [0.39, 1.81, 2.04], "O178": [-1.38, 1.48, 1.96], "O114": [-2.5, -0.04, -1.35], "O115": [2.04, -1.77, 0.99], "In48": [-1.08, -1.45, -2.25], "O190": [2.5, -0.21, -1.43], "O188": [0.86, 2.81, 0.66], "O172": [0.63, -2.48, -1.64], "O110": [1.24, 0.39, 2.84], "In45": [1.23, 1.3, -2.63], "O194": [0.01, 2.76, -1.66], "O120": [-3.14, -0.36, 1.06], "O119": [-2.3, 2.53, -0.15], "Al134": [2.77, -0.59, 2.16], "O118": [2.87, 2.22, -1.45], "Al130": [3.86, 0.82, -0.76], "In43": [-3.81, 1.2, -2.59], "Al160": [-3.91, 3.25, 0.27], "O219": [-4.81, 2.25, -0.94], "O216": [2.41, 4.77, -1.23], "In47": [4.05, 3.83, -2.42], "O98": [5.08, 2.66, -3.79], "O99": [3.05, 4.91, -3.94], "O205": [-4.96, -4.74, -1.68]}}], "charges_tried_and_not_held_with_the_passivant": {"r²SCAN": {"0": "an electron lay in the stack's own empty states, wholly or in part"}}, "run_times": ["r²SCAN relaxation in our DFT code, 22 runs (229 to 230 atoms): 60 to 466 s each on 16 vCPUs (AMD EPYC, Intel Xeon, Intel Xeon 6975P-C).", "search of the defect's forms with the learned potential PET-MAD, 4 runs (229 to 230 atoms): 109 to 247 s each on 16 vCPUs (AMD EPYC, Intel Xeon).", "r²SCAN single point with a search for lower states in our DFT code, 4 runs (229 to 230 atoms): 100 to 257 s each on 16 vCPUs (AMD EPYC, Intel Xeon Platinum 8488C).", "r²SCAN rough single points on the proposed forms in our DFT code, 7 runs (229 to 230 atoms): 43 to 150 s each on 16 vCPUs (AMD EPYC, AMD EPYC 9755, Intel Xeon).", "relaxations with a learned potential, and not DFT, 4 runs (229 to 230 atoms): 7 to 12 s each on one shared H100.", "HSE06 relaxation in our DFT code, 2 runs (230 atoms): 186 to 212 s each on 16 vCPUs (AMD EPYC).", "HSE06 single point with a search for lower states in our DFT code, 3 runs (229 to 230 atoms): 371 to 1,139 s each on 32 vCPUs (AMD EPYC, Intel Xeon).", "HSE06 relaxation in our DFT code, 2 runs (229 atoms): 12 to 21 s each on one H200.", "HISS single point with a search for lower states in our DFT code, 3 runs (229 to 230 atoms): 462 to 1,307 s each on 32 vCPUs (AMD EPYC, Intel Xeon).", "TASK single point with a search for lower states in our DFT code, 2 runs (229 to 230 atoms): 94 to 128 s each on 16 vCPUs (AMD EPYC)."]}